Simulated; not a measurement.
{"molecule": "SiHFCl", "what": "The cross section and rate for the ionisation of chlorofluorosilyl radical by electrons, with its polarisability, in the gas", "formula": "HClFSi", "about": "Each species is calculated as one molecule in vacuum, in its lowest form found. Molecules are chosen to fill series, and some have never been made.", "series": ["The ions of MHFCl, in the gas", "The ions of SiFClX, in the gas", "The ions of SiHClX, in the gas", "The ions of SiHFX, in the gas", "The ions of SiHₙFCl, in the gas", "The ions of SiHFₙCl, in the gas", "The ions of SiHFClₙ, in the gas"], "method": {"structure": "The lowest form found of the neutral, a doublet, from starts that the learned potential OrbMol-v2 proposed. It was relaxed in ωB97X-D3(BJ), in PySCF.", "cross_section": "The binary-encounter-Bethe (BEB) model of Kim and Rudd (Phys. Rev. A 50, 3954), a formula with no fitted constant, on the binding and kinetic energies of Hartree–Fock orbitals from PySCF 2.15.1. Those are in def2-TZVP. The level with the largest share (95%) of the orbital that ωB97X-D3(BJ)'s ion lacks is moved to ωB97M-V's vertical ionisation energy, as is any that lies above that, and the others keep Hartree–Fock's energies, which are often too deep. The rates depend strongly on those levels, so they're rougher than the peak. It's the total over all the ions that a collision gives, but leaves out excitation followed by autoionisation. Orbitals of like energies are listed together. Atoms beyond Ne have that basis uncontracted, and SBKJC core potentials, after Huo and Kim (Chem. Phys. Lett. 319, 576). Ionisation from those cores is left out.", "on_G₀W₀'s_levels": "The same sum, on ωB97X-D3(BJ)'s orbitals in that basis, with their binding energies from PySCF's G₀W₀ (density-fitted, by analytic continuation), and with no level moved. Each estimates a band of the photoelectron spectrum, without spin–orbit coupling, though beyond about 20 eV a real band often breaks up into satellites. Levels that DFT puts deeper than 40 eV only keep DFT's energies, and are marked so. A level's make-up is Löwdin's, in the free atoms' orbitals. Each spin has levels of its own, which only roughly stand for the ion's multiplets.", "dipole_and_polarisability": "ωB97M-V without its VV10 term, in PySCF, with all electrons in x2c-TZVPPall and diffuse functions. The polarisability is the electronic part alone, from the dipole in small static fields."}, "checks_against_measurements": ["On 13 measured peak cross sections of main-group molecules (etchants, CO2 and halides of Si, Ga, Ge and Sn), BEB on Hartree–Fock's levels is off by a mean of 1.54 Å² (20.6%), and it misses the limits that were set beforehand (20% in values, 50% in their differences, and 85% of those with the right sign). Its mean signed error is -9.8%, and its largest is 3.71 Å². Its differences between related molecules are 38% off, and 10 of the 11 that are clearly not zero have the right sign. On those 13, BEB on G₀W₀'s levels is off by 22.7%, and misses the limits too. On 7 more (alcohols, oxides of nitrogen and C2H2), which are too few to judge, the two are off by 12.5% and 20.6%, or 16.1% and 19.5% with a rough value for SiMe4.", "The rates, and the cross sections away from the peak, aren't checked.", "On 240 measured photoelectron bands up to 20 eV, of 50 small closed-shell molecules with no metal (matched in order), G₀W₀ is off by a mean of 0.24 eV (1.6%) and at most 1.0 eV, which passes the limit of 3% that was set beforehand. On 58 measured first bands of closed shells, many with heavy atoms, G₀W₀ is off by a mean of 0.15 eV (1.3%) and at most 0.5 eV, which passes the limit of 3% that was set beforehand. Radicals' aren't checked.", "On 16 measured polarisabilities (of hydrides, halides, three metallocenes and OsO4), ωB97M-V is off by a mean of 0.31 Å³ (3.6%), which passes the limit of 6% that was set beforehand, as do its trends. It had no case like this one, so this counts as unchecked."], "vertical_ionisation_energy_eV": {"ωB97M-V": 9.11, "PBE0-D3(BJ)": 9.33, "r²SCAN-D4": 9.32, "B2GP-PLYP-D3(BJ)": 9.25, "CCSD(T)": 9.23}, "Hartree–Fock_orbitals_[binding_eV,kinetic_eV,electrons]": [[10.1, 20.8, 1, "moved to the ionisation energy"], [13.2, 23.5, 3], [13.7, 23.6, 1], [14.2, 24.7, 1], [14.8, 25.2, 1], [16.8, 31.3, 1], [17.6, 37.6, 1], [18.4, 76.9, 2], [18.7, 76.0, 2], [20.8, 63.4, 1], [21.4, 56.8, 1], [30.3, 14.3, 2], [43.6, 102.5, 2], [715.7, 1013.4, 2]], "BEB_cross_section_Å²": {"10 eV": 0.0934, "12 eV": 0.307, "15 eV": 0.87, "20 eV": 2.33, "30 eV": 4.63, "50 eV": 6.55, "70 eV": 7.0, "100 eV": 6.86, "200 eV": 5.5, "500 eV": 3.27, "1000 eV": 1.99}, "its_peak": {"eV": 76, "Å²": 7.02}, "BEB_rate_coefficient_for_Maxwellian_electrons_m³_per_s": {"kT = 2 eV": {"value": 1.7e-16, "with_the_methods'_highest_and_lowest_ionisation_energies": [1.5e-16, 1.7e-16]}, "kT = 3 eV": {"value": 1.3e-15, "with_the_methods'_highest_and_lowest_ionisation_energies": [1.2e-15, 1.3e-15]}, "kT = 5 eV": {"value": 8.6e-15, "with_the_methods'_highest_and_lowest_ionisation_energies": [8.4e-15, 8.6e-15]}, "kT = 10 eV": {"value": 4.6e-14, "with_the_methods'_highest_and_lowest_ionisation_energies": [4.6e-14, 4.6e-14]}}, "on_G₀W₀'s_levels": {"G₀W₀_levels_[binding_eV,kinetic_eV,electrons,make-up]": [[9.5, 22.6, 1, "46% Si 3p"], [12.7, 24.7, 3, "89% Cl 3p"], [13.0, 25.8, 1, "84% Cl 3p"], [13.6, 32.2, 1, "43% Cl 3p, 22% H 1s"], [14.0, 33.7, 1, "43% Cl 3p, 22% H 1s"], [15.9, 60.9, 1, "64% F 2p"], [16.4, 64.5, 4, "70% F 2p"], [16.7, 59.4, 1, "64% F 2p"], [19.0, 51.9, 1, "53% F 2p, 20% Si 3s"], [19.3, 46.0, 1, "45% F 2p, 26% Si 3s"], [25.9, 14.4, 2, "82% Cl 3s"], [37.6, 102.7, 2, "86% F 2s"], [674.1, 1012.9, 2, "100% F 1s", "DFT's"]], "BEB_cross_section_Å²": {"10 eV": 0.044, "12 eV": 0.23, "15 eV": 0.925, "20 eV": 2.57, "30 eV": 5.06, "50 eV": 7.12, "70 eV": 7.59, "100 eV": 7.44, "200 eV": 5.97, "500 eV": 3.54, "1000 eV": 2.15}, "its_peak": {"eV": 76, "Å²": 7.61}, "BEB_rate_coefficient_for_Maxwellian_electrons_m³_per_s": {"kT = 2 eV": 1.5e-16, "kT = 3 eV": 1.3e-15, "kT = 5 eV": 9.2e-15, "kT = 10 eV": 5e-14}, "agreement": "Its first level, at 9.51 eV, is 4% above ωB97M-V's vertical ionisation energy. Its peak is 8% above that on Hartree–Fock's levels, and its rate at kT = 3 eV is within 1% of theirs."}, "in_ωB97M-V": {"dipole_moment_D": 1.26, "mean_polarisability_Å³": 6.41}, "atoms_in_ωB97X-D3(BJ)_Å": "Si 0.000 0.000 0.000; H 1.217 0.750 0.412; F -0.741 0.871 -1.119; Cl 0.584 -1.766 -0.845", "run_times": ["ωB97X-D3(BJ) relaxations of a neutral species, with its vibrations, and its single points in four functionals and with spin–orbit coupling, and its ions at that structure, its Hartree–Fock orbitals and its dipole in small fields, in PySCF (4 atoms): 132 s on 4 vCPUs (AMD EPYC).", "ωB97X-D3(BJ) single points of a neutral and its cation, with the neutral's Hartree–Fock orbitals and G0W0 levels, in PySCF (4 atoms): 32 s on 4 vCPUs (AMD EPYC)."]}